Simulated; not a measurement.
{"formula": "CoGa3", "space_group": "P4_2/mnm", "property": "relaxed structure and ground state", "method": {"name": "vdW-DF2", "program": "VASP 6.6.1", "in_general": "The crystal is relaxed with density functional theory in VASP, a plane-wave PAW code, using vdW-DF2, a nonlocal van der Waals functional, with spin. DFT starts from a learned potential's guess (PET-MAD or PET-OMat) where that lies near the starting structure, and from the starting structure too where the guess goes far. A few collinear magnetic orders are tried wherever a moment survives, and the relaxation keeps the starting symmetry unless such an order lowers it. All this is at 0 K, for perfectly ordered crystals, without zero-point energy, spin–orbit coupling or a Hubbard U. VASP gives the energies, forces and stresses, and our own optimiser moves the atoms and the cell, with the stress corrected for the finite cutoff."}, "structure": {"cell": {"a": 6.487, "c": 6.824}, "sites": [["Co", "4f", 0.1639, 0.1639, 0], ["Ga", "4c", 0, 0.5, 0], ["Ga", "8j", 0.3512, 0.3512, 0.2597]], "relaxed_in": "vdW-DF2", "starting_structure": "a measured one from the Crystallography Open Database", "before_relaxation": {"space_group": "P4_2/mnm", "cell": {"a": 6.23, "c": 6.431}, "sites": [["Co", "4f", 0.1538, 0.1538, 0], ["Ga", "4c", 0, 0.5, 0], ["Ga", "8j", 0.348, 0.348, 0.2546]]}}, "values": {"volume_Å3_per_atom": 17.95, "density_g_per_cm3": 6.2, "formation_energy_eV_per_atom": -0.094, "band_gap_eV": 0.0, "magnetic_order": "none"}, "measured": ["Measured at an unlisted temperature: a = 6.230 Å and c = 6.431 Å (Journal of Solid State Chemistry 164, 100, 2002; COD 1536084). The relaxed volume is 15.1% larger. In the measured cell, the relaxed fractional coordinates put every atom within 0.09 Å of its measured place. One Co atom's nearest Co in the measured crystal lies at 2.71 Å, and in the relaxed one those two lie 3.01 Å apart. Either the calculation or the measurement may be at fault, since published coordinates are often much less sure than the cell."], "notes_on_the_results": {"notes": ["Relaxed CoGa₃: space group P4_2/mnm, 16 atoms in the primitive cell, 17.95 Å³ per atom, 6.20 g/cm³", "Neighbours: Co has 8 Ga (2 at 2.43, 2 at 2.47 and 4 at 2.61 Å). Ga1 has 2 Co at 2.43 Å (180° apart) and 8 Ga (4 at 2.97 and 4 at 3.04 Å). Ga2 has 3 Co (1 at 2.47 and 2 at 2.61 Å) and 5 Ga (1 at 2.73, 2 at 2.97 and 2 at 3.04 Å). The shortest Co–Co distance is 3.01 Å.", "Formation energy: −0.094 eV per atom, from ferromagnetic hcp Co (space group P6_3/mmc) and α-Ga (space group Cmce).", "Magnetism: no moments. No lower state came from starting with parallel or opposed spins.", "Band gap (vdW-DF2): none, so it is a metal. The density of states at the Fermi level, averaged over about 0.1 eV, is 0.40 per eV per atom."]}, "run_times": {"this_calculation": ["VASP, vdW-DF2 single point, 13 runs: from 52 s (16 atoms, 3×3×3 k-mesh, spin-polarised, light settings) to 8.9 min (32 atoms, 4×4×4 k-mesh, spin-polarised, light settings) on 32 vCPUs, summing to 45 min.", "The learned potential PET-OMat, finite-difference Hessian to precondition DFT's relaxation (16 atoms): 8 s on 4 vCPUs (AMD EPYC).", "VASP, vdW-DF2 relaxation (16 atoms, 5×5×5 k-mesh, 4 steps): 4.7 min on 32 vCPUs (Intel Xeon).", "VASP, vdW-DF2 single point with band energies (16 atoms, 144 k-points, bands at 61 k-points): 4.9 min on 32 vCPUs (AMD EPYC).", "Together these used 29 vCPU-hours."]}}